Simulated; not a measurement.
{"film": "amorphous InGaZnO₄ of low density (5.24 g/cm³)", "defect": "one added H", "method": "Plane-wave PAW DFT in VASP 6.6.1, with the potentials In_d, Ga_d_GW, Zn, O and H, at 450 eV, in a periodic amorphous cell of about 72 metal atoms, made self-consistent at the one k-point (¼, ¼, ¼). Each run begins with a rough one in PBEsol, which in a charged cell gives a BRMIX warning, as it starts from neutral atoms. Every run is a single point at a structure that r²SCAN relaxed in our DFT code, in a cell that a learned potential had quenched. A defect's structure is a minimum from a search about one site. It needn't be the lowest there, nor its charge the stable one. The cell has one defect for about 100 O, and a uniform background cancels any charge. Its O are matched to the perfect film's by the least movement, which also names any vacant site, and a distance from the defect is from the nearest of that site and its H. r²SCAN and LAK are meta-GGAs, and HSE06 is a screened hybrid. A quadrupole coupling, as NMR sees it, is C_Q = eQV_zz/h, where V_zz is the largest principal value in size of the electric field gradient at the nucleus, with the atoms at rest and no spin. η is that tensor's asymmetry, from 0 to 1, and near 1 the sign of C_Q means little. Q is 2.85783 for ²H, −25.58 for ¹⁷O, 772 for ¹¹⁵In, 107 for ⁷¹Ga and 122 for ⁶⁷Zn, in mb (Pyykkö, Mol. Phys. 116, 1328, 2018), the last good to 8%. The cores are frozen, so their polarisation is left out. The atoms described are any H, any hydroxyl's O, the nearest metal to any H on metal and, where electrons are trapped, the nearby metal or pair of metals whose spheres gain most s electrons in r²SCAN. Beside an H, those must also match the metals that hold the electrons in our DFT code. If that leaves no O or no metal, the most changed one is added, which is that within 4 Å whose 1s level the defect moves most, up or down. In, Ga and Zn count as bonded to O within 2.65, 2.35 and 2.5 Å, and to H within 2.45, 2.2 and 2.25, and H to O within 1.3.", "film's_making": "The film is modelled by 8 cubic, periodic and stoichiometric cells of 168 atoms, with no surface and no hydrogen of their own. A learned potential cooled each from a melt, at 10 K/ps from 1,900 to 700 K, in a swollen box that it then released, which left it less dense, with wider voids. r²SCAN relaxed the cells to zero pressure, though a cube keeps a shear stress of about 1 GPa, and aged them: it put a vacancy (neutral, and +2) or a proton at each O, or a hydride beside each metal atom, relaxed, undid that and relaxed again, and kept any form that was over 0.04 eV lower with no O–O or metal–metal bond. A wider search can still find lower ones. A sputtered or ALD film isn't made so, and its structure may differ.", "known_errors": "Against PySCF's r²SCAN with all electrons in 11 small molecules, the gradients at In, Ga and Zn were on average 10 to 12% too small with the usual potentials, and 2 to 4% with semicore ones, which free the next s and p shells. With either they were about 4% too small at O, and 3% too large at H. In four cells of amorphous InGaZnO₄, semicore potentials raised In's by 10%, Ga's by 9% and Zn's by 4%. No value here is corrected for that. In five defects' cells with the usual potentials, a cutoff of 600 eV or four k-points moved an element's in r²SCAN by under 1% on average. No larger cell was tried, and no second code has repeated a film.", "lab_check": "Against seven measured couplings of Zn, Ga and O in crystalline oxides and hydroxides, r²SCAN's median miss was 20%, which misses our bar of 15%, LAK's 20% and HSE06's 18%. r²SCAN's were 20 to 26% too small at three Ga, 43% at the one Zn, and up to 17% too large at three O. With semicore potentials, which we tried afterwards, its median miss was 18%. We found none at In or H, or in a film.", "series": "Quadrupole couplings: added H atoms in amorphous InGaZnO₄ of low density (5.24 g/cm³)", "cell": {"name": "cell 6, site 143", "atoms_with_no_defect": "In24 Ga24 Zn24 O96", "side_Å": 13.49, "film's_density_g/cm³": 5.24}, "charge": "+1", "hydrogen_is": "a hydroxyl", "atoms_within_4_Å_of_the_defect_or_described_below,_by_their_numbers_in_this_cell,_xyz_in_Å": "H 168: 0.00 0.00 0.00; O 133: -0.30 0.35 0.86; O 167: -0.42 -0.61 -2.11; Ga 40: -1.53 -0.80 1.68; Zn 48: 1.35 1.04 2.09; Zn 50: -2.11 -1.45 -1.30; Zn 52: 0.22 2.85 -0.40; O 143: 1.76 2.30 0.62; Ga 37: -1.22 0.97 -2.67; O 89: -0.41 2.47 -2.10; O 110: -0.72 -2.36 2.15; O 101: -2.77 0.48 -1.79; O 151: -2.99 -1.34 0.59; O 87: -1.37 -3.23 -0.78; Ga 25: 0.74 -1.59 -3.15; O 100: -2.15 0.07 3.16; O 93: 3.19 0.42 2.35; O 126: 0.56 1.04 3.81", "nuclei": [{"nucleus": "²H of atom 168", "is": "a hydroxyl's H", "neighbours_(and_how_many_O_each_metal_has)": "nearest O at 0.972 and 2.24 Å; its O has Ga at 1.88 Å (4 O), Zn at 2.17 Å (4 O)", "C_Q_MHz": {"r²SCAN": 0.279, "LAK": 0.28, "HSE06": 0.281}, "η": {"r²SCAN": 0.07, "LAK": 0.07, "HSE06": 0.07}}, {"nucleus": "¹⁷O of atom 133", "is": "a hydroxyl's O", "neighbours_(and_how_many_O_each_metal_has)": "Ga at 1.88 Å (4 O), Zn at 2.17 Å (4 O); H at 0.972 Å", "from_the_defect_Å": 0.97, "in_the_perfect_film": "Ga at 1.83 Å (4 O), Zn at 1.92 Å (3 O), Zn at 2.04 Å (4 O)", "moved_from_there_Å": 0.28, "in_the_perfect_film_in_r²SCAN": {"C_Q_MHz": 4.44, "η": 0.96}, "C_Q_MHz": {"r²SCAN": -6.44, "LAK": -6.54, "HSE06": -6.51}, "η": {"r²SCAN": 0.93, "LAK": 0.82, "HSE06": 0.95}}, {"nucleus": "⁷¹Ga of atom 40", "is": "the most changed metal within 4 Å", "neighbours": "O at 1.81, 1.82, 1.88 and 1.90 Å; nearest metal Zn at 3.01 Å", "from_the_defect_Å": 2.41, "in_the_perfect_film": "O at 1.83, 1.83, 1.85 and 1.92 Å; nearest metal Zn at 3.02 Å", "moved_from_there_Å": 0.15, "in_the_perfect_film_in_r²SCAN": {"C_Q_MHz": 13.2, "η": 0.93}, "C_Q_MHz": {"r²SCAN": -10.8, "LAK": -10.9, "HSE06": -11.4}, "η": {"r²SCAN": 0.47, "LAK": 0.45, "HSE06": 0.45}}], "other_atoms_within_4_Å": {"columns": "the atom (and its neighbours), its distance from the defect in Å, C_Q in MHz in the perfect film in r²SCAN, the same here in r²SCAN, LAK and HSE06, and η here in r²SCAN", "rows": ["O 167 (Ga2Zn) 2.24 4.25 3.73 3.37 3.89 0.48", "Zn 48 (4 O) 2.69 35.0 30.3 30.9 31.2 0.63", "Zn 50 (5 O) 2.88 28.1 26.7 27.3 26.9 0.56", "Zn 52 (3 O) 2.88 47.1 46.4 47.0 47.1 0.64", "O 143 (InZn3) 2.96 2.71 3.37 2.95 3.56 0.47", "Ga 37 (4 O) 3.09 -15.4 -18.5 -18.5 -19.4 0.31", "O 89 (GaZn2) 3.27 5.40 5.22 4.73 5.39 0.66", "O 110 (InGaZn) 3.27 5.05 5.05 4.69 5.24 0.49", "O 101 (Ga2Zn) 3.33 -3.87 -3.90 -3.66 -4.04 0.86", "O 151 (Ga2Zn2) 3.33 4.58 4.37 4.10 4.47 0.75", "O 87 (InGaZn2) 3.59 3.57 3.58 3.31 3.78 0.90", "Ga 25 (4 O) 3.60 11.9 -10.1 -10.0 -10.6 0.98", "O 100 (InGaZn) 3.82 5.05 5.47 5.05 5.69 0.47", "O 93 (GaZn2) 3.99 4.08 4.30 3.87 4.46 0.96", "O 126 (InZn2) 3.99 -4.64 5.05 4.66 5.26 0.90"]}, "run_times": ["r²SCAN ground state, with core levels and field gradients, in VASP, 2 runs (168 to 169 atoms): 744 to 827 s each on 16 vCPUs (AMD EPYC).", "LAK ground state, with core levels and field gradients, in VASP (169 atoms): 1,659 s on 16 vCPUs (Intel Xeon).", "HSE06 ground state, with core levels and field gradients, in VASP (169 atoms): 2,894 s on 16 vCPUs (AMD EPYC)."]}